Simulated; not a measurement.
{"formula": "Ba6In2OF", "space_group": "Fm-3m", "property": "plasma frequency and Fermi velocity", "method": {"name": "r²SCAN+rVV10", "program": "The DFT code and BoltzTraP2 26.3.1", "known_error": "In our tests on 28 metals, its plasma frequencies missed the measured ones by 13% in the median and were mostly too high, most of all in the magnets Fe and FeSn, at 1.7 and 2.6 times the measured."}, "notes": ["BoltzTraP2 interpolated the bands from 1059 irreducible k-points. The sums over the Fermi surface are at 300 K, without spin–orbit coupling. The plasma frequency is Drude's, unscreened. All electrons are taken to have one mean free path λ, which isn't calculated. Correlations that make electrons heavier are left out."], "values": {"plasma_frequency_eV": 2.24, "rms_fermi_velocity_1e5_m_per_s": 2.58, "resistivity_times_mean_free_path_1e-16_ohm_m2": 27.3}, "structure": {"cell": {"a": 10.995}, "sites": [["Ba", "24e", 0.2439, 0, 0], ["In", "8c", 0.25, 0.25, 0.25], ["O", "4a", 0, 0, 0], ["F", "4b", 0.5, 0.5, 0.5]], "relaxed_in": "r²SCAN+rVV10", "starting_structure": "a calculated one from the Alexandria database"}, "ground_state": {"method": "r²SCAN+rVV10", "program": "dft", "energy_above_hull_meV_per_atom": 10, "magnetic_order": "none"}, "notes_on_the_results": {"notes": ["On their own k-mesh, these sums have 0.96 states per eV and atom at the Fermi level."]}, "run_times": {"this_property": ["r²SCAN+rVV10 single point with band energies, 2 runs (10 atoms, 5×5×5 k-mesh): 10 s (bands at 16 k-points) and 11 s (bands at 35 k-points) on 4 vCPUs (AMD EPYC).", "r²SCAN+rVV10 single point with band energies, 9 runs (10 atoms, 5×5×5 k-mesh): from 7 s (bands at 72 k-points) to 33 s (bands at 1,059 k-points) on 16 vCPUs (AMD EPYC), summing to 2.7 min.", "BoltzTraP2, band interpolation and Boltzmann transport, 6 runs (10 atoms, 8 bands): from 4 s (16 irreducible k-points) to 21 s (1,059 irreducible k-points) on 4 vCPUs (AMD EPYC), summing to 46 s.", "Together these used 48 vCPU-minutes."]}}